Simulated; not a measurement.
{"material": "amorphous SiO₂/largely crystalline HfO₂ with an oxide layer of Ca, at 3.6×10¹⁴ cations/cm²", "family": "thinner and thicker dipole layers between amorphous silica and largely crystalline hafnia", "design": {"dopant": "Ca", "codopant": null, "share": 50, "cations": 4}, "added_cations_1e14_per_cm2": {"Ca": 3.63}, "method": "Learned potentials made this structure. NEP89 quenched the two films, and PET-MAD relaxed them, and then, with every mass set to 25 u, melted the middle of the stack at 5000 K, held it at 3200 K for 4.5 ps, cooled it to 1400 K in 9 ps and then to 100 K, and relaxed it. r²SCAN at 500 eV (PAW, Γ point, dipole correction) then relaxed it for up to 12 steps, towards 0.12 eV/Å. Atoms tagged 0 stayed where the potentials put them, and those tagged 2 moved as one body. The undoped stacks' and crystalline oxides' values were calculated beforehand in the DFT code, with the same PAW files. A threshold shift is the vacuum step of a blank, which is the same stack with a layer of HfO₂, less this stack's. The blank's layer has as many cations as this one. What HSE06 adds to the blank is taken from a blank with eight. No cell was tested for whether bonds still join the silica to the hafnia.", "check_against_measurements": "At this dose the method failed its check. With La, Al and Y, mean shifts from the blank were 0.165 V off, where predicting no shift gives 0.166, though the three came out in the measured order. From the stack with no layer, which wasn't the check's zero, they were 0.05 V off. The measured values were interpolated or scaled from other doses, and the other elements and quantities are unchecked at this one. No measured shift was compared for Ca.", "limits": "There is no silicon channel, gate metal or fixed charge, and the layer was put at the interface by hand. The potentials have no explicit long-range electrostatics. PET-MAD's energies favour large dipoles more than r²SCAN's do, so it probably exaggerates differences between layers. The slab's free faces can set its gap. The melt's height is fixed by an assumed volume for each oxide, which the added thickness mostly repeats.", "note": "This is one small glass. Its step scatters from glass to glass by 0.6 to 1.2 V, depending on the layer, so only the mean of many is a prediction. A state's shares are as the DFT code divides it among the atoms, and another division would give other shares.", "zero_of_the_shifts": "The blank only adds HfO₂ to HfO₂, which should shift nothing, yet its vacuum step lies 0.21 ± 0.05 V from that of the stack with no layer, for an unknown cause. So the zero of these shifts is unsure by about that much, and those from the blank were mostly more negative than the measured ones.", "threshold_shift_of_all_cells_V": {"mean": -0.455, "standard_error": 0.08, "cells": 128, "mean_from_the_stack_with_no_layer": -0.241}, "r2SCAN": {"vacuum_step_hafnia_less_silica_eV": -0.637, "slab_gap_eV": 4.066, "highest_filled_state_shares": {"Si": 0.0, "O": 0.95, "Hf": 0.05, "Ca": 0.0}, "lowest_empty_state_shares": {"Si": 0.0, "O": 0.37, "Hf": 0.6, "Ca": 0.02}, "threshold_shift_V": -0.545, "largest_force_left_eV_per_angstrom": 0.057, "dopants": {"Ca": {"effective_coordination_number": 4.56, "oxygen_bond_angstrom": 2.306, "share_of_its_oxygens_on_Si": 0.53, "share_of_its_oxygens_on_Hf": 0.88}}, "Si_O_Si_bridges": 40, "oxygens_on_one_Si": 16, "O_O_bonds": 0}, "structure_from_the_learned_potentials": {"cell_angstrom": [10.5, 10.5, 28.0], "elements": "Si Si O O O Si O Si Si O O Si O O Si O O O O O O Si O O Si Si Si Si O O O Si O O O O Si O Si O O O O O Si O O O Si O O Si O Si O O Si O O O Si O Si O O O O O Si O Si O O O O Hf O Hf O Hf O O Hf O Hf Hf O O Hf O O O Hf O Hf O Hf O O O Hf O Hf O Hf Hf O Hf O O O O O O O O O O O O Hf O O O O Hf Hf O O Hf O O O Hf Hf Hf O Hf O O Hf O O O Ca O O O Ca Ca Ca O", "tags": "01101100010001111011011010111101100111011111110010010011101000001100010021211111222212222112121221111122111221211121212122121212122221222111221111111111", "positions_angstrom": [[5.265, 9.789, 6.43], [7.504, 5.788, 9.498], [1.78, 0.822, 15.241], [4.364, 3.748, 6.835], [8.622, 5.308, 10.615], [1.395, 2.889, 12.241], [2.082, 4.79, 7.486], [4.171, 7.804, 8.443], [0.012, 1.104, 7.157], [9.957, 10.2, 14.521], [4.382, 6.175, 8.163], [0.307, 8.926, 6.165], [2.952, 1.602, 7.64], [10.169, 1.65, 16.423], [5.387, 7.631, 11.097], [4.919, 6.57, 12.259], [3.015, 6.688, 17.101], [5.263, 8.869, 7.808], [9.66, 8.123, 12.474], [5.481, 3.548, 11.079], [6.665, 4.502, 8.956], [1.846, 0.02, 11.483], [1.786, 2.923, 9.371], [0.81, 10.486, 6.269], [4.574, 2.815, 12.193], [8.231, 9.89, 6.402], [10.369, 8.024, 11.055], [5.935, 10.382, 12.704], [0.843, 1.349, 11.843], [0.409, 4.02, 11.54], [0.596, 0.721, 8.655], [5.089, 5.604, 13.546], [6.923, 2.991, 14.538], [3.448, 6.298, 5.794], [4.139, 8.991, 5.504], [5.788, 9.099, 11.667], [0.325, 0.375, 15.68], [7.648, 2.196, 10.126], [2.056, 1.378, 8.973], [0.93, 9.267, 11.005], [9.246, 8.475, 9.954], [2.97, 2.86, 11.869], [6.574, 6.91, 10.244], [1.914, 8.692, 15.145], [10.223, 5.061, 10.47], [5.111, 1.262, 12.238], [1.498, 8.148, 5.374], [10.365, 4.466, 8.962], [7.548, 4.468, 14.807], [6.758, 9.815, 5.744], [2.825, 8.132, 7.585], [6.382, 3.085, 9.775], [8.307, 6.558, 8.255], [2.994, 7.885, 5.977], [4.159, 7.925, 10.05], [2.694, 0.503, 10.167], [4.248, 5.957, 16.373], [8.932, 0.849, 6.794], [5.356, 9.839, 14.15], [9.318, 9.075, 5.476], [3.603, 5.219, 7.055], [0.397, 2.699, 7.046], [4.455, 2.186, 7.442], [5.073, 0.924, 6.604], [4.662, 3.991, 13.432], [0.422, 6.546, 10.636], [5.297, 2.321, 8.84], [10.45, 8.149, 7.584], [1.056, 3.74, 8.155], [2.702, 10.074, 12.741], [9.045, 8.014, 8.413], [8.076, 9.159, 7.835], [2.105, 5.648, 22.566], [6.391, 1.526, 16.64], [9.1, 5.648, 22.562], [9.152, 8.487, 17.406], [7.485, 0.285, 12.813], [2.07, 8.424, 17.201], [1.001, 6.448, 13.734], [5.176, 2.688, 15.603], [9.093, 2.838, 22.622], [2.099, 0.397, 22.572], [0.351, 1.689, 22.2], [0.355, 0.436, 20.616], [3.382, 10.219, 14.624], [9.107, 9.526, 21.102], [9.105, 0.399, 22.574], [0.35, 3.162, 20.814], [3.852, 6.937, 22.198], [8.979, 4.564, 14.108], [5.622, 6.446, 17.024], [5.602, 8.087, 22.625], [7.259, 5.464, 18.212], [5.598, 0.397, 22.558], [0.317, 4.88, 14.546], [7.36, 0.43, 20.616], [2.103, 4.275, 21.095], [7.762, 7.343, 18.103], [3.846, 2.015, 17.119], [4.13, 4.318, 16.565], [0.134, 8.178, 14.207], [5.591, 9.8, 18.843], [9.098, 4.273, 21.096], [7.338, 5.684, 20.616], [0.476, 5.397, 18.399], [3.778, 0.386, 18.459], [1.253, 3.265, 13.829], [5.595, 4.277, 21.099], [2.105, 2.839, 22.623], [7.569, 4.655, 16.417], [2.102, 8.089, 22.624], [0.394, 9.849, 17.004], [2.333, 9.445, 18.926], [3.767, 9.666, 16.708], [7.357, 8.408, 20.813], [9.14, 4.775, 18.845], [5.598, 5.645, 22.577], [7.804, 9.903, 16.87], [3.84, 0.428, 20.611], [9.291, 9.716, 19.033], [5.603, 9.519, 21.095], [5.595, 2.838, 22.623], [0.452, 7.333, 17.991], [3.853, 8.404, 20.805], [5.295, 1.854, 19.06], [3.847, 1.688, 22.192], [4.017, 3.416, 18.577], [3.849, 3.152, 20.797], [5.635, 4.469, 18.947], [7.352, 6.937, 22.2], [0.355, 8.408, 20.803], [0.357, 5.685, 20.611], [7.345, 3.158, 20.804], [10.466, 0.882, 18.572], [0.355, 6.941, 22.194], [2.104, 9.525, 21.097], [3.856, 5.681, 20.614], [7.058, 0.87, 18.458], [1.892, 1.56, 18.496], [2.15, 4.319, 18.915], [7.348, 1.691, 22.194], [9.107, 8.087, 22.626], [4.016, 1.645, 14.546], [9.528, 7.531, 15.629], [8.763, 0.615, 11.016], [0.663, 4.718, 16.488], [8.778, 1.849, 18.712], [6.61, 5.598, 14.084], [7.94, 0.887, 15.01], [5.916, 8.646, 16.901], [1.839, 2.724, 16.345], [4.175, 6.21, 14.756]]}, "structure_after_r2SCAN": {"cell_angstrom": [10.5, 10.5, 28.0], "elements": "Si Si O O O Si O Si Si O O Si O O Si O O O O O O Si O O Si Si Si Si O O O Si O O O O Si O Si O O O O O Si O O O Si O O Si O Si O O Si O O O Si O Si O O O O O Si O Si O O O O Hf O Hf O Hf O O Hf O Hf Hf O O Hf O O O Hf O Hf O Hf O O O Hf O Hf O Hf Hf O Hf O O O O O O O O O O O O Hf O O O O Hf Hf O O Hf O O O Hf Hf Hf O Hf O O Hf O O O Ca O O O Ca Ca Ca O", "tags": "01101100010001111011011010111101100111011111110010010011101000001100010021211111222212222112121221111122111221211121212122121212122221222111221111111111", "positions_angstrom": [[5.265, 9.789, 6.43], [7.503, 5.788, 9.497], [1.794, 0.834, 15.242], [4.364, 3.748, 6.835], [8.616, 5.302, 10.614], [1.385, 2.881, 12.236], [2.082, 4.79, 7.486], [4.171, 7.804, 8.443], [0.012, 1.104, 7.157], [9.969, 10.228, 14.476], [4.382, 6.175, 8.163], [0.307, 8.926, 6.165], [2.952, 1.602, 7.64], [10.16, 1.658, 16.389], [5.387, 7.638, 11.087], [4.904, 6.591, 12.249], [2.96, 6.674, 17.062], [5.263, 8.869, 7.808], [9.64, 8.16, 12.445], [5.465, 3.548, 11.074], [6.665, 4.502, 8.956], [1.841, 0.02, 11.471], [1.788, 2.922, 9.366], [0.81, 10.486, 6.269], [4.563, 2.81, 12.194], [8.231, 9.89, 6.402], [10.371, 8.03, 11.043], [5.92, 10.378, 12.691], [0.834, 1.343, 11.83], [0.402, 4.011, 11.529], [0.596, 0.721, 8.655], [5.065, 5.612, 13.527], [6.903, 2.992, 14.499], [3.448, 6.298, 5.794], [4.139, 8.991, 5.504], [5.803, 9.108, 11.633], [0.326, 0.389, 15.651], [7.636, 2.205, 10.132], [2.056, 1.378, 8.973], [0.95, 9.252, 10.985], [9.253, 8.478, 9.944], [2.958, 2.848, 11.863], [6.569, 6.912, 10.232], [1.883, 8.699, 15.124], [10.217, 5.06, 10.469], [5.104, 1.256, 12.211], [1.498, 8.148, 5.374], [10.365, 4.466, 8.962], [7.522, 4.468, 14.778], [6.758, 9.815, 5.744], [2.825, 8.132, 7.585], [6.372, 3.091, 9.779], [8.307, 6.558, 8.255], [2.994, 7.885, 5.977], [4.152, 7.93, 10.046], [2.696, 0.504, 10.162], [4.208, 5.949, 16.353], [8.932, 0.849, 6.794], [5.329, 9.812, 14.117], [9.318, 9.075, 5.476], [3.603, 5.219, 7.055], [0.397, 2.699, 7.046], [4.455, 2.186, 7.442], [5.073, 0.924, 6.604], [4.637, 4.004, 13.409], [0.414, 6.543, 10.636], [5.297, 2.321, 8.84], [10.45, 8.149, 7.584], [1.056, 3.74, 8.155], [2.692, 10.083, 12.732], [9.045, 8.014, 8.413], [8.076, 9.159, 7.835], [2.08, 5.642, 22.533], [6.386, 1.523, 16.619], [9.076, 5.641, 22.53], [9.129, 8.478, 17.379], [7.466, 0.288, 12.822], [2.042, 8.42, 17.175], [0.961, 6.454, 13.723], [5.167, 2.683, 15.595], [9.069, 2.832, 22.589], [2.075, 0.391, 22.539], [0.327, 1.683, 22.167], [0.331, 0.429, 20.584], [3.368, 10.21, 14.615], [9.082, 9.52, 21.07], [9.081, 0.392, 22.541], [0.326, 3.156, 20.781], [3.828, 6.931, 22.166], [8.957, 4.581, 14.087], [5.572, 6.442, 17.016], [5.578, 8.081, 22.593], [7.226, 5.467, 18.19], [5.573, 0.391, 22.526], [0.294, 4.878, 14.527], [7.336, 0.424, 20.583], [2.079, 4.269, 21.062], [7.727, 7.347, 18.054], [3.835, 2.009, 17.096], [4.088, 4.313, 16.541], [0.108, 8.191, 14.184], [5.579, 9.792, 18.807], [9.073, 4.266, 21.064], [7.314, 5.678, 20.583], [0.45, 5.403, 18.375], [3.763, 0.376, 18.429], [1.227, 3.256, 13.82], [5.571, 4.271, 21.066], [2.08, 2.833, 22.59], [7.524, 4.652, 16.388], [2.078, 8.083, 22.592], [0.379, 9.853, 16.966], [2.306, 9.438, 18.894], [3.753, 9.652, 16.68], [7.332, 8.402, 20.781], [9.112, 4.787, 18.8], [5.573, 5.639, 22.544], [7.796, 9.905, 16.84], [3.816, 0.422, 20.578], [9.274, 9.707, 19.0], [5.579, 9.513, 21.062], [5.57, 2.831, 22.59], [0.416, 7.336, 17.957], [3.829, 8.398, 20.773], [5.277, 1.84, 19.039], [3.823, 1.682, 22.159], [3.99, 3.407, 18.558], [3.825, 3.146, 20.765], [5.611, 4.458, 18.912], [7.327, 6.931, 22.168], [0.331, 8.402, 20.771], [0.332, 5.679, 20.578], [7.32, 3.151, 20.771], [10.458, 0.866, 18.545], [0.331, 6.935, 22.161], [2.08, 9.519, 21.064], [3.832, 5.675, 20.582], [7.046, 0.857, 18.438], [1.887, 1.554, 18.484], [2.118, 4.316, 18.879], [7.324, 1.685, 22.162], [9.083, 8.081, 22.593], [4.042, 1.632, 14.515], [9.48, 7.555, 15.584], [8.734, 0.625, 11.042], [0.628, 4.726, 16.464], [8.774, 1.834, 18.692], [6.589, 5.602, 14.056], [7.946, 0.899, 15.008], [5.911, 8.639, 16.863], [1.819, 2.742, 16.347], [4.151, 6.215, 14.737]]}, "run_times": ["melt and quench of 2 cells with the learned potential PET-MAD, 64 runs (152 atoms): 1,801 to 5,402 s each on 4 vCPUs (AMD EPYC, Intel Xeon).", "r²SCAN relaxation, 128 runs (152 atoms): 85 to 883 s each on 16 vCPUs (AMD EPYC, Intel Xeon).", "HSE06 single point, 4 runs (152 atoms): 352 to 643 s each on 16 vCPUs (AMD EPYC, Intel Xeon)."]}